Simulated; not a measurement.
{"formula": "K2PbPuSe4", "space_group": "P2/m", "property": "refractive index and optical absorption", "method": {"name": "r²SCAN+rVV10 by independent particles, moved to HSE06's gap, without excitons, local fields, phonons or spin–orbit coupling", "program": "dft", "known_error": "We have no test on magnets, and in our tests on 54 other crystals with direct gaps over 1.2 eV, it missed the refractive index measured below the gap by 3% on average."}, "notes": ["In a magnet one shift for all transitions is crude, and those within an ion's own shell, which colour many such crystals, are missing. With Pb and Pu, spin–orbit coupling could lower the edge by anything from almost nothing to about 1.2 eV, and no value from this spectrum is corrected for that. If p, d or f levels of Pb and Pu form a band edge, spin–orbit coupling mixes them, which can brighten a weak or forbidden transition, though not one that parity forbids, and can shrink the spread between polarisations. r²SCAN+rVV10 misplaces the f levels of Pu, so the transitions from or to them are unreliable.", "Spin–orbit coupling, which is left out, splits a partly filled f shell, and may change the gap and this spectrum markedly.", "The onsets share the error of HSE06's gap. We have no test on such magnets, and in our tests on four magnetic dioxides of actinides HSE06 missed the measured gap by 0.3 eV on average.", "The remaining notes are on the crystal's structure and ground state.", "A partly filled 5f shell has several states in r²SCAN, and a calculation can end in one that is up to 0.1 eV per atom above the lowest, with another gap and another ranking of the magnetic orders.", "r²SCAN puts the filled 5f levels of plutonium too high and the empty ones too low, so the real gap may be much wider than r²SCAN's.", "The ground state's two gaps alone don't show whether spin–orbit coupling has inverted the bands.", "r²SCAN+rVV10 can choose the wrong magnetic order, or give one to a crystal that really has none."], "caution": "Some of these results are doubtful; see the notes after them.", "structure": {"cell": {"a": 7.517, "b": 4.31, "c": 7.866, "beta": 108.04}, "sites": [["K", "1a", 0, 0, 0], ["K", "1e", 0.5, 0.5, 0], ["Pb", "1f", 0, 0.5, 0.5], ["Pu", "1g", 0.5, 0, 0.5], ["Se", "2m", 0.2616, 0, 0.7127], ["Se", "2n", 0.2814, 0.5, 0.2932]], "relaxed_in": "r²SCAN+rVV10", "starting_structure": "a calculated one from the Alexandria database"}, "values": {"refractive_index_at_long_wavelengths": 2.72, "electronic_permittivity": 7.42, "refractive_index_at_589_nm": 2.54, "refractive_index_at_589_nm_by_polarisation": {"nearly perpendicular to the bc plane": 2.48, "at 8° from c": 2.51, "along b": 2.62}, "birefringence_at_long_wavelengths": 0.524, "birefringence_at_589_nm": 0.138, "abbe_number": null, "onset_of_direct_absorption_at_1_per_μm_eV": 1.04, "onset_above_band_gap_eV": 0.34, "onset_of_direct_absorption_at_10_per_μm_eV": 1.78, "direct_absorption_at_589_nm_per_μm": 6.9, "efficiency_of_an_ideal_solar_cell_0.5_μm_thick_by_direct_absorption_percent": 18.0}, "ground_state": {"method": "r²SCAN+rVV10", "program": "dft", "energy_above_hull_meV_per_atom": 0, "magnetic_order": "antiferromagnetic"}, "notes_on_the_results": {"notes": ["Every transition is moved up by 0.41 eV, which makes the least direct gap 0.87 eV, as in HSE06. The band gap in HSE06 is 0.70 eV, and without phonons nothing is absorbed between the two.", "The transition across r²SCAN+rVV10's least direct gap is forbidden or nearly so: its Kane energy 2|p|²/m is under 0.01 eV. No transition at that point up to 3.0 eV higher has a mean Kane energy of 1 eV.", "Some polarisation reaches 1 per μm at 1.03 eV, and at 1.43 eV all of them do, a spread of 0.40 eV. The first polarisation lies along a and the last nearly perpendicular to the ab plane, 88° apart.", "Up to 8 eV, the mean ε₂, smoothed by 0.1 eV, has peaks of 3.0 at 1.2 eV and 9.6 at 5.5 eV.", "Light of 589 nm lies above the direct gap, so the index there is the real part of a complex one, which we haven't tested and which can change fast with the wavelength. The mean index rises by 0.2126 from 656 to 486 nm, for an Abbe number of 7.2, which doesn't count, since the crystal absorbs at or near those wavelengths.", "Sunlight (AM1.5G) offers 60.4 mA/cm² above the band gap of 0.70 eV, of which a film 500 nm thick on a mirror, with no reflection at its front, absorbs 46.4 by direct transitions. With only the radiative loss of a perfect absorber with that gap, a film's efficiency would be 18.0%.", "The remaining notes are on the crystal's structure and ground state.", "The ground state's moments on plutonium are the spins alone, without the orbital moments that spin–orbit coupling brings. The real moments on plutonium, and their order, may be quite different, or they may vanish."]}, "run_times": {"this_property": ["HSE06 single point with band energies, 3 runs (16 atoms, 18 k-points, spin-polarised): from 18 min (bands at 9 k-points) to 25 min (bands at 5 k-points) on 16 vCPUs (Intel Xeon), summing to 63 min.", "PBEsol+U single point, 3 runs (16 atoms, 6 k-points, spin-polarised): 32 s to 2.0 min each on 4 vCPUs (Intel Xeon), summing to 3.2 min.", "PBEsol+U search for the lowest filling of the orbitals (16 atoms, 6 k-points, spin-polarised, light settings): 4.9 min on 4 vCPUs (Intel Xeon).", "r²SCAN+rVV10 single point with independent-particle optics, 2 runs (16 atoms, 80 k-points, spin-polarised): 2.6 min (1 k-point for the optics, 46 empty bands) and 54 min (109 empty bands, k·p interpolation between the k-points) on 16 vCPUs (Intel Xeon).", "Together these used 32 vCPU-hours."]}}